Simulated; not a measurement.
{"formula": "Li2ScPaS4", "space_group": "P2/m", "property": "relaxed structure and formation energy", "method": {"name": "r²SCAN", "program": "dft", "known_error": "On compounds of Pa to Cm in our tests, with or without rVV10, it missed over 50 measured formation enthalpies by 0.07 to 0.08 eV per atom and 147 volumes by 2.2% on average. Its competing phases and elements may have used any of our builds. Put on one zero, their energies agreed within 0.13 meV per atom in nine of ten, but about one magnetic run in fifty ended in another state."}, "notes": ["A learned potential took the relaxation's first steps, and DFT finished it. No distortion of lower symmetry was looked for, except any that an order of spins or orbitals brings, so the crystal may be unstable against one.", "The values with spin–orbit coupling rest on a further run, with no atom moved and the spins started along c. All the others leave it out. With Pa to Cm we haven't tested the coupling's effect on the formation energy against measurement, and it can differ much between functionals and between programs.", "The hull is built from a list of measured and predicted phases of these elements, in the same method. Most of those were relaxed by a learned potential and then loosely by DFT, which in a few left the potential's cell as it was.", "In our tests the cohesive energies of 22 transition metals missed by 0.4 eV per atom on average, and a compound carries its elements' errors in proportion.", "In our tests the cohesive energies of Th to Cm missed by up to 1 eV per atom.", "The states at the Fermi level are averaged over about 0.1 eV.", "A label such as Li1 counts that element's sites, in the structure's order.", "The formation energy is relative to bcc Li, hcp Sc (ferromagnetic in r²SCAN, unlike the real metal; the moments lower that metal by about 40 meV per Sc atom), tetragonal Pa and orthorhombic S₈.", "Our list of phases has no other structure of this formula, so none was compared.", "Few compounds of Pa have been made, so a missing competing phase is likelier than usual.", "A partly filled 5f shell has several states in r²SCAN, and a calculation can end in one that is up to 0.1 eV per atom above the lowest, with another gap and another ranking of the magnetic orders.", "The moments on protactinium are the spins alone, without the orbital moment, which opposes the spin and is usually as large or larger. The real moments on protactinium, and their order, may be quite different, or they may vanish.", "Protactinium has no stable isotope, so this crystal is radioactive.", "r²SCAN puts the filled 5f levels of protactinium too high and the empty ones too low, which can close a gap.", "r²SCAN can give a metal moments that are too large, or that the real one lacks, and can choose the wrong order."], "values": {"formation_energy_eV_per_atom": -1.836, "energy_above_hull_meV_per_atom": 53, "cohesive_energy_eV_per_atom": 5.01, "band_gap_eV": 0.0, "states_at_fermi_level_per_eV_per_atom": 0.38, "unenhanced_sommerfeld_coefficient_mJ_per_K2_per_mol_of_atoms": 0.88, "density_g_per_cm3": 4.49, "volume_Å3_per_atom": 19.33, "magnetic_order": "antiferromagnetic", "kind_of_order_is_decided_in_this_method": true, "net_moment_μB_per_formula_unit": 0.0, "formation_energy_with_spin_orbit_eV_per_atom": -1.837, "band_gap_with_spin_orbit_eV": 0.0, "states_at_fermi_level_with_spin_orbit_per_eV_per_atom": 0.4, "dimensions_of_bonding": 3, "is_polar": false, "nearest_neighbours_Å": {"Li–S": 2.62, "Sc–S": 2.63, "Pa–S": 2.72}, "neighbours": {"Li1": "6 S (4 at 2.62 and 2 at 2.66 Å) [LiS₆ octahedron]", "Li2": "6 S (4 at 2.73 and 2 at 2.74 Å) [LiS₆ octahedron, angles 87 to 93°]", "Sc": "6 S (4 at 2.63 and 2 at 2.64 Å) [ScS₆ octahedron]", "Pa": "6 S (2 at 2.72 and 4 at 2.75 Å) [PaS₆ octahedron, angles 86 to 94°]", "S1": "2 Sc at 2.63 Å, 3 Li (1 at 2.66 and 2 at 2.73 Å) and 1 Pa at 2.72 Å", "S2": "3 Li (2 at 2.62 and 1 at 2.74 Å), 1 Sc at 2.64 Å and 2 Pa at 2.75 Å"}, "shortest_distances_of_other_pairs_Å": {"Li–Li": 3.75, "Sc–Sc": 3.75, "Pa–Pa": 3.75, "Li–Sc": 3.8, "Li–Pa": 3.8, "Sc–Pa": 3.8}, "lowest_mixture_of_other_formulas": [{"formula": "LiScS2", "space_group": "R-3m", "share_of_atoms": 0.5, "formation_energy_eV_per_atom": -2.023, "structure_is_from": "the Materials Project"}, {"formula": "Pa2S3", "space_group": "Pnma", "share_of_atoms": 0.312, "formation_energy_eV_per_atom": -1.901, "structure_is_by_analogy": true}, {"formula": "Li2S", "space_group": "Fm-3m", "share_of_atoms": 0.188, "formation_energy_eV_per_atom": -1.511, "structure_is_from": "the Materials Project"}], "energy_above_that_mixture_meV_per_atom": 53}, "structure": {"cell": {"a": 6.611, "b": 3.747, "c": 6.601, "beta": 108.99}, "sites": [["Li", "1a", 0, 0, 0], ["Li", "1e", 0.5, 0.5, 0], ["Sc", "1f", 0, 0.5, 0.5], ["Pa", "1g", 0.5, 0, 0.5], ["S", "2m", 0.2386, 0, 0.7438], ["S", "2n", 0.233, 0.5, 0.2426]], "relaxed_in": "r²SCAN", "before_relaxation": {"source": "a calculated one from the Alexandria database", "space_group": "P2/m", "cell": {"a": 6.571, "b": 3.759, "c": 6.59, "beta": 109.06}, "sites": [["Li", "1a", 0, 0, 0], ["Li", "1e", 0.5, 0.5, 0], ["Sc", "1f", 0, 0.5, 0.5], ["Pa", "1g", 0.5, 0, 0.5], ["S", "2m", 0.2402, 0, 0.7458], ["S", "2n", 0.2351, 0.5, 0.2421]]}}, "notes_on_the_results": {"notes": ["Through its 6 S, Li1 shares edges with 6 Li, 4 Sc and 2 Pa, and corners with 6 Pa. Through its 6 S, Li2 shares edges with 6 Li, 2 Sc and 4 Pa, and corners with 6 Sc. Through its 6 S, Sc shares edges with 6 Li, 2 Sc and 4 Pa, and corners with 6 Li. Through its 6 S, Pa shares edges with 6 Li, 4 Sc and 2 Pa, and corners with 6 Li."]}, "run_times": {"relaxation_and_ground_state": ["The learned potential PET-MAD, first guess at the structure, which DFT may not use (8 atoms): 10 s on 4 vCPUs (AMD EPYC).", "r²SCAN single point, 2 runs (8 atoms): 8 s (240 k-points, light settings) and 17 s (60 k-points, spin-polarised) on 4 vCPUs (Intel Xeon).", "r²SCAN single point, 16 runs (spin-polarised): from 7 s (8 atoms, 240 k-points, light settings) to 60 s (32 atoms, 75 k-points, light settings) on 16 vCPUs (Intel Xeon), summing to 6.5 min.", "r²SCAN relaxation (8 atoms, 250 k-points, spin-polarised, 6 steps): 16 s on 16 vCPUs (Intel Xeon).", "r²SCAN single point, 2 runs (16 atoms, 120 k-points, spin-polarised, light settings): 17 to 21 s each on 16 vCPUs (Intel Xeon).", "r²SCAN single point with band energies (16 atoms, 320 k-points, bands at 226 k-points, spin-polarised): 58 s on 16 vCPUs (Intel Xeon).", "r²SCAN single point with density of states (16 atoms, 70 k-points, 560-point k-mesh for the density of states, spin-polarised): 13 s on 16 vCPUs (AMD EPYC).", "r²SCAN+SOC single point with density of states (16 atoms, 70 k-points, 560-point k-mesh for the density of states): 2.2 min on 16 vCPUs (Intel Xeon).", "Together these used 2.9 vCPU-hours."]}}